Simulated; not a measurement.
{"formula": "Cd3ZnO4", "space_group": "Pmn2_1", "property": "point defect", "of": {"defect": "interstitial Zn"}, "method": {"name": "r²SCAN supercell at one k-point, searched from several starting structures in PBEsol, relaxed in VASP, given its energies by single points in our DFT code, corrected for its size, and set against HSE06's band edges", "program": "VASP 6.6.1 for the supercells' structures, with our DFT code for their energies, our DFT code for the band edges and the permittivity, and pydefect 0.10.1 for the correction", "known_error": "This sort of defect wasn't checked systematically, but donors' levels deeper than 0.1 eV were 0.4 eV from measured ones on average, and anion vacancies' 0.6 eV; formation energies were 0.5 eV off for Schottky and Frenkel pairs, nearly all in halides, and a like calculation of neutral oxygen vacancies was 0.8 eV off. All those tests but the oxygen vacancies' had VASP's energies for the supercells, and not our DFT code's. The cells weren't relaxed again in our DFT code, which would usually change the energies only slightly."}, "notes": ["Only its likeliest places were calculated, so a lower one may have been missed. Only the nearest neighbours are listed, so longer bonds may be left out.", "The remaining notes are on the crystal's structure and ground state.", "The gap of an oxide of Zn, Cd, In or tetravalent Sn in r²SCAN is often half the real one."], "caution": "Some of these results are doubtful; see the notes after them.", "values": {"host_band_gap_eV": 1.3, "stable_charges": [2, 1, 0], "further_charges_may_be_stable": true, "transition_levels": [{"charges": "+2/+1", "above_valence_band_eV": 1.26, "below_conduction_band_eV": 0.05, "kind": "shallow donor"}, {"charges": "+1/0", "above_valence_band_eV": 1.29, "below_conduction_band_eV": 0.01, "kind": "shallow donor"}], "formation_energy_with_fermi_level_at_valence_band_top_eV": {"+2": -2.2, "+1": -0.94, "0": 0.35}, "formation_energy_with_fermi_level_in_mid_gap_eV": -0.9, "growth_for_these_energies": {"favours_the_defect": "most", "chemical_potentials_from_elements_at_0_K_eV": {"Zn": -0.76}, "in_equilibrium_with": ["the phases into which the crystal would decompose, in its place", "elemental Cd", "solid CdO from the Materials Project", "solid ZnO from the Materials Project"]}, "opposite_growth": {"chemical_potentials_from_elements_at_0_K_eV": {"Zn": -2.17}, "in_equilibrium_with": ["the phases into which the crystal would decompose, in its place", "O₂ gas at 1000 K and 1 bar", "solid ZnO from the Materials Project"], "adds_to_formation_energy_eV": 1.41}}, "structure": {"cell": {"a": 7.052, "b": 6.117, "c": 5.57}, "sites": [["Cd", "2a", 0, 0.1581, 0], ["Cd", "4b", 0.2477, 0.3307, 0.498], ["Zn", "2a", 0, 0.8292, 0.4963], ["O", "2a", 0, 0.1361, 0.6028], ["O", "2a", 0, 0.8259, 0.1433], ["O", "4b", 0.233, 0.6771, 0.6003]], "relaxed_in": "r²SCAN", "starting_structure": "a calculated one from the Alexandria database"}, "ground_state": {"method": "r²SCAN", "program": "our DFT code", "energy_above_hull_meV_per_atom": 62, "magnetic_order": "none"}, "notes_on_the_results": {"notes": ["Charges from +2 to 0 were calculated, in a supercell of 64 atoms whose images lie 10.9 Å apart. There, at one mean-value k-point, away from Γ, VASP relaxed six defect structures with PBEsol, and then, with r²SCAN, the best at each charge that the defect held. A relaxation stops, often at its first step in the second functional, once it is predicted to gain under 4 meV more in the first or 8 meV in the second, and that gain is counted. One that runs out of steps may have up to 50 meV left. The size correction (after Kumagai and Oba) uses a static permittivity of 10.8 to 11.8 by axis, from our DFT code's perturbation theory with r²SCAN. That functional gives this crystal a direct gap of only 0.27 eV, so the permittivity is a rough one, from a coarse k-mesh that avoids the points of high symmetry.", "Aligned by the mean electrostatic potential, HSE06's valence-band top lies 0.73 eV below r²SCAN's, and its conduction-band bottom 0.31 eV above r²SCAN's, whose gap is 0.26 eV with the supercell's settings. Unless it is said below, a deep level stays put while those edges move, so its depth changes by that edge's shift.", "The formation energies and levels are from single points in our DFT code with r²SCAN, at the same k-point, on the structures that VASP relaxed: the perfect cell's and the defect's at a charge of +2. The elements' energies are our DFT code's too, as the chemical potentials are. The structures, the spins, the orbitals that decide which states count and the band masses are VASP's. So are r²SCAN's own gap and band edges above.", "The level (+2/+1) is shallow: no deeper state of its electron was found by a search that began in PBEsol, and a hydrogen-like model with a calculated band mass of 0.11 free-electron masses binds it by roughly 0.046 eV. The level (+1/0) is shallow: no deeper state of its electron was found by a search that began in PBEsol, and a hydrogen-like model with a calculated band mass of 0.11 free-electron masses binds it by roughly 0.012 eV.", "At a charge of +2, it has 5 O at 2.06 to 2.32 Å and 1 Zn at 2.49 Å.", "These energies put the crystal 62 meV per atom above its competing phases of other formulas, so it is taken as level with them, which narrows the chemical potentials' range or fixes them. From its element at 0 K, whatever else that would form, it costs 0.76 eV less.", "No run was made at a negative charge, since the search stops where PBEsol shows no level of the defect's own for more electrons, so such a state isn't ruled out.", "O₂ is taken as no richer than at 1000 K and 1 bar, and all else is at 0 K. With the Fermi level less than 1.10 eV above the valence-band top its energy is below zero, so it would form until it had pushed the Fermi level back. No growth is in equilibrium with so unstable a crystal. Its own atoms' chemical potentials are on average 0.06 eV higher than those that are used, and one element's may be many times that, which would shift the formation energies, but not the levels."]}, "run_times": {"this_property": ["Our DFT code, r²SCAN single point (16 atoms, 48 k-points): 9 s on 4 vCPUs (AMD EPYC 9R45).", "Our DFT code, HSE06 single point (16 atoms, 64 k-points): 3.6 min on 16 vCPUs (AMD EPYC 7R43).", "Our DFT code, r²SCAN single point with band energies (16 atoms, 72 k-points, bands at 4 k-points): 23 s on 4 vCPUs (Intel Xeon 6975P-C).", "Our DFT code, r²SCAN DFPT permittivity and Born charges with their ground state (16 atoms, 36 k-points): 8.4 min on 4 vCPUs (AMD EPYC 9R45).", "Our DFT code, r²SCAN DFPT Γ-point phonons with their ground state (16 atoms, 36 k-points): 23 min on 16 vCPUs (AMD EPYC).", "pydefect, finite-size charge corrections, 5 runs: 2 to 3 s each on 4 vCPUs, summing to 11 s.", "Our DFT code, r²SCAN single point, 2 runs (1 k-point): 22 s (65 atoms, charged cell) and 55 s (64 atoms) on 4 vCPUs (Intel Xeon).", "Its runs, timed or not, include those on the perfect crystal, and any on an element, but not those behind its hull of competing phases."]}}